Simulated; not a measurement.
{"property": "binding energies and charge levels of a defect pair", "host": "orthorhombic Si₂N₂O", "formula": "Si2N2O", "space_group": "Cmc2_1", "defect": "a vacancy of O next to a vacancy of O", "symbol": "v_O–v_O", "method": "The defects' values and the gaps are calculated by DFT, and not measured. The main ones are the hybrid HSE06's, with PBE0's and r²SCAN's beside them where those were obtained. The program is the DFT code, a plane-wave PAW code, at 420 eV, with one mean-value k-point in each supercell. In every functional the cell is held at r²SCAN's lattice, and the host's sites and the distances between them are r²SCAN's. At each charge r²SCAN relaxed many starts in the small cell (sites, bonds made or broken, spins and random moves), and the best of those in the main cell. HSE06 then relaxed the best few at the charges that might be stable, with further starts where a carrier might settle on one atom. PBE0, whose gap is wider, relaxed HSE06's lowest states again. Charged cells have Kumagai and Oba's correction (Phys. Rev. B 89, 195205), by our own code, with the static permittivity. Band edges are the perfect crystal's in the same functional, a hybrid's from a coarse mesh plus r²SCAN's change to a fine one, and they aren't shifted to the measured gap. As a check of the size, r²SCAN's lowest structures were relaxed again in the large cell. There is no spin–orbit coupling, dispersion term or vibrational energy. Each run's spin is collinear and fixed. Open shells with no net spin were tried only on dangling bonds in a covalent crystal, or where some moments had turned over by themselves. Holes on separate anions were mostly tried only with parallel spins, so their net spin is undecided.", "known_error": "Against 60 measured levels of pairs, most of them in Si and none a deep one in an oxide, this method's HSE06 missed by 0.09 eV on average and by at most 0.42, so close levels or spins may be in the wrong order, and 14 of the 60 came out metastable or at or beyond a band's edge. Against 18 measured binding energies HSE06 missed by 0.21 eV on average and by at most 0.74, nearly always binding too strongly. Other functionals' values weren't checked against measurements. Levels in wide-gap oxides and nitrides are probably less sure, since they move with the share of exact exchange. The large cell moved about 95% of r²SCAN's levels and bindings by 0.09 eV or less, though it tends to move a layered host's further. Searching 61 defects again, with three times the random moves, found a lower state in HSE06 for 5 of them, by 0.2 to 0.5 eV, and at 7 of 183 stable charges.", "definitions": "The two parts are nearest neighbours of their kinds of site, and an interstitial lies beside its partner or on an atom beside it. A binding energy is the separate parts' energy less the pair's, so it's positive where they attract. At a fixed charge the parts share it in the cheapest way that their counted states allow, which may leave a hole (h⁺) or an electron (e⁻) to the crystal. At a given Fermi level each has its own stable charge, and electrons come and go at that level. A neutral defect is the lowest of its neutral state and its charged ones with their carriers given to the crystal, at the band's edge or self-trapped. Each charge has the lowest sites, shape and spin that were found for it, so a level may join states on unlike sites. Levels are thermodynamic. Stable charges, structures and unlabelled values are HSE06's. A level at or just beyond an edge is of a localised state, and may lie inside the real gap, above all where HSE06's is too narrow. Another functional's values are for the same charges, from its own valence band, and may lie outside its own gap. They're left out where no such state was obtained in it, or its lowest isn't counted. A state isn't counted if a carrier has over 30% of its weight spread on the far half of the atoms, so shallow, hydrogen-like levels are missing, and such a donor or acceptor shows as charged across the gap. Nor is one in which the host breaks down at an extreme charge, by joining its anions with more holes than the parts bring or by further atoms leaving their sites, though most that have a milder charge's shape do count, as do most pairs with v_O at +2. Such states weren't searched in full. A state's energy is its cell's less the perfect cell's, with its electrons exchanged at the valence band's top and no reservoir for its atoms. Its nearest atoms are in Å from its middle. An atom's moment is the spin in its share of the cell, which can be a neighbour's dangling bond's. A small v is a vacancy.", "notes_with_values_in_HSE06_unless_they_name_another_method": ["Some of these results are doubtful; see the notes after them."], "band_gap_eV": {"HSE06": 6.61, "PBE0": 7.36, "r2SCAN": 5.61}, "binding_energies": {"at_fixed_charge": [{"reaction": "v_O(+2) + v_O(+2) → v_O–v_O(+4)", "binding_eV": {"HSE06": -1.82, "PBE0": -1.83, "r2SCAN": -1.82, "r2SCAN_in_the_large_cell": -1.8}}, {"reaction": "v_O(0) + v_O(+2) → v_O–v_O(+2)", "binding_eV": {"HSE06": 0.05, "PBE0": 0.05, "r2SCAN": 0.05, "r2SCAN_in_the_large_cell": 0.03}}, {"reaction": "v_O(0) + v_O(0) → v_O–v_O(0)", "binding_eV": {"HSE06": 0.13, "PBE0": 0.13, "r2SCAN": 0.12, "r2SCAN_in_the_large_cell": 0.14}}, {"reaction": "v_O(-1) + v_O(0) → v_O–v_O(-1)", "binding_eV": {"HSE06": 0.67, "PBE0": 0.66, "r2SCAN": 0.66, "r2SCAN_in_the_large_cell": 0.69}}, {"reaction": "v_O(-1) + v_O(-1) → v_O–v_O(-2)", "binding_eV": {"HSE06": 0.49, "PBE0": 0.49, "r2SCAN": 0.45, "r2SCAN_in_the_large_cell": 0.48}}], "by_fermi_level_in_HSE06": [{"fermi_level": "the valence band's top", "reaction": "v_O(+2) + v_O(+2) → v_O–v_O(+4)", "binding_eV": {"HSE06": -1.82}}, {"fermi_level": "mid-gap", "reaction": "v_O(0) + v_O(0) → v_O–v_O(0)", "binding_eV": {"HSE06": 0.13}}, {"fermi_level": "the conduction band's bottom", "reaction": "v_O(-2) + v_O(-2) → v_O–v_O(-2) + 2 e⁻", "binding_eV": {"HSE06": -0.19}}], "between_neutral_defects_in_HSE06": {"binding_eV": {"HSE06": 0.13}, "with_their_carriers_in_the_crystal": []}}, "stable_charges_in_HSE06": [4, 2, 0, -1, -2], "charge_transition_levels": [{"transition": "(+4/+2)", "above_valence_band_eV": {"HSE06": 0.4, "PBE0": 0.79, "r2SCAN": -0.28, "r2SCAN_in_the_large_cell": -0.27}, "below_conduction_band_in_HSE06_eV": 6.21}, {"transition": "(+2/0)", "above_valence_band_eV": {"HSE06": 1.29, "PBE0": 1.68, "r2SCAN": 0.61, "r2SCAN_in_the_large_cell": 0.59}, "below_conduction_band_in_HSE06_eV": 5.32}, {"transition": "(0/-1)", "above_valence_band_eV": {"HSE06": 5.21, "PBE0": 5.62, "r2SCAN": 4.48, "r2SCAN_in_the_large_cell": 4.48}, "below_conduction_band_in_HSE06_eV": 1.39}, {"transition": "(-1/-2)", "above_valence_band_eV": {"HSE06": 5.92, "PBE0": 6.32, "r2SCAN": 5.24, "r2SCAN_in_the_large_cell": 5.24}, "below_conduction_band_in_HSE06_eV": 0.68}], "levels_of_metastable_charges_between": [{"transition": "(+4/+3)", "above_valence_band_eV": {"HSE06": 0.77, "r2SCAN": -0.03}, "below_conduction_band_in_HSE06_eV": 5.83}, {"transition": "(+3/+2)", "above_valence_band_eV": {"HSE06": 0.02, "r2SCAN": -0.54}, "below_conduction_band_in_HSE06_eV": 6.59}, {"transition": "(+2/+1)", "above_valence_band_eV": {"HSE06": 1.63, "r2SCAN": 0.83}, "below_conduction_band_in_HSE06_eV": 4.98}, {"transition": "(+1/0)", "above_valence_band_eV": {"HSE06": 0.95, "r2SCAN": 0.39}, "below_conduction_band_in_HSE06_eV": 5.66}], "parts_alone": {"v_O": {"stable_charges_in_HSE06": [2, 0, -1, -2], "charge_transition_levels": [{"transition": "(+2/0)", "above_valence_band_eV": {"HSE06": 1.33, "PBE0": 1.72, "r2SCAN": 0.65, "r2SCAN_in_the_large_cell": 0.65}, "below_conduction_band_in_HSE06_eV": 5.28}, {"transition": "(0/-1)", "above_valence_band_eV": {"HSE06": 5.75, "PBE0": 6.15, "r2SCAN": 5.02, "r2SCAN_in_the_large_cell": 5.03}, "below_conduction_band_in_HSE06_eV": 0.86}, {"transition": "(-1/-2)", "above_valence_band_eV": {"HSE06": 6.27, "PBE0": 6.66, "r2SCAN": 5.6, "r2SCAN_in_the_large_cell": 5.62}, "below_conduction_band_in_HSE06_eV": 0.34}], "levels_of_metastable_charges_between": [{"transition": "(+2/+1)", "above_valence_band_eV": {"HSE06": 1.67, "PBE0": 2.07, "r2SCAN": 0.87, "r2SCAN_in_the_large_cell": 0.88}, "below_conduction_band_in_HSE06_eV": 4.93}, {"transition": "(+1/0)", "above_valence_band_eV": {"HSE06": 0.99, "PBE0": 1.37, "r2SCAN": 0.43, "r2SCAN_in_the_large_cell": 0.42}, "below_conduction_band_in_HSE06_eV": 5.62}]}}, "states": [{"method": "HSE06", "charge": 4, "stable_for_fermi_levels_eV": [0.0, 0.4], "net_spin_μB": 0, "structure": "A 2-fold site of O is empty. A 2-fold site of O is empty. The two empty sites are 4.00 Å apart.", "energy_eV": {"HSE06": 1137.341}, "of_which_Kumagai_Oba_correction_eV": 3.569, "nearest_atoms": ["Si -2.14 2.03 -1.51", "Si 2.14 2.03 -1.51", "Si 2.15 -2.04 0.94", "Si -2.15 -2.04 0.93"]}, {"method": "HSE06", "charge": 3, "stable_for_fermi_levels_eV": null, "net_spin_μB": 1, "structure": "A 2-fold site of O is empty. A 2-fold site of O is empty. The two empty sites are 4.00 Å apart. Its largest moments, in μB, are 0.31 on Si and 0.31 on Si.", "energy_eV": {"HSE06": 1138.113}, "of_which_Kumagai_Oba_correction_eV": 1.968}, {"method": "HSE06", "charge": 2, "stable_for_fermi_levels_eV": [0.4, 1.29], "net_spin_μB": 0, "structure": "A 2-fold site of O is empty. A 2-fold site of O is empty. The two empty sites are 4.00 Å apart. Of the host's other atoms, these have drawn together: Si–Si from 3.14 to 2.61 Å.", "energy_eV": {"HSE06": 1138.131}, "of_which_Kumagai_Oba_correction_eV": 0.838, "nearest_atoms": ["Si 1.30 1.96 0.96", "Si -1.31 1.95 0.96", "Si -2.13 -2.02 -1.50", "Si 2.15 -2.02 -1.50"], "next_state_found": {"method": "HSE06", "higher_by_eV": {"HSE06": 0.03}, "net_spin_μB": 0, "structure": "A 2-fold site of O is empty. A 2-fold site of O is empty. The two empty sites are 3.36 Å apart. Of the host's other atoms, these have drawn together: Si–Si from 3.14 to 2.63 Å."}}, {"method": "HSE06", "charge": 1, "stable_for_fermi_levels_eV": null, "net_spin_μB": 1, "structure": "A 2-fold site of O is empty. A 2-fold site of O is empty. The two empty sites are 3.36 Å apart. Of the host's other atoms, these have drawn together: Si–Si from 3.14 to 2.60 Å. Its largest moments, in μB, are 0.30 on Si and 0.30 on Si.", "energy_eV": {"HSE06": 1139.758}, "of_which_Kumagai_Oba_correction_eV": 0.183}, {"method": "HSE06", "charge": 0, "stable_for_fermi_levels_eV": [1.29, 5.21], "net_spin_μB": 0, "structure": "A 2-fold site of O is empty. A 2-fold site of O is empty. The two empty sites are 3.36 Å apart. Of the host's other atoms, these have drawn together: Si–Si from 3.14 to 2.59 Å and Si–Si from 3.14 to 2.59 Å.", "energy_eV": {"HSE06": 1140.708}, "of_which_Kumagai_Oba_correction_eV": 0, "nearest_atoms": ["Si 1.29 0.83 0.97", "Si -1.30 0.83 0.97", "Si -1.29 -0.82 -1.49", "Si 1.30 -0.82 -1.49"], "next_state_found": {"method": "HSE06", "higher_by_eV": {"HSE06": 0.08}, "net_spin_μB": 0, "structure": "A 2-fold site of O is empty. A 2-fold site of O is empty. The two empty sites are 4.00 Å apart. Of the host's other atoms, these have drawn together: Si–Si from 3.14 to 2.61 Å and Si–Si from 3.14 to 2.61 Å."}}, {"method": "HSE06", "charge": -1, "stable_for_fermi_levels_eV": [5.21, 5.92], "net_spin_μB": 1, "structure": "A 2-fold site of O is empty. A 2-fold site of O is empty. The two empty sites are 3.36 Å apart. Of the host's other atoms, these have drawn together: Si–Si from 3.14 to 2.44 Å and Si–Si from 3.14 to 2.44 Å. Its largest moments, in μB, are 0.17 on Si, 0.17 on Si, 0.15 on Si and 0.15 on Si.", "energy_eV": {"HSE06": 1145.923}, "of_which_Kumagai_Oba_correction_eV": 0.322, "nearest_atoms": ["Si 1.22 0.81 -1.45", "Si -1.22 0.81 -1.45", "Si 1.22 -0.77 0.93", "Si -1.22 -0.77 0.93"], "next_state_found": {"method": "HSE06", "higher_by_eV": {"HSE06": 0.59}, "net_spin_μB": 1, "structure": "A 2-fold site of O is empty. A 2-fold site of O is empty. The two empty sites are 4.00 Å apart. Of the host's other atoms, these have drawn together: Si–Si from 3.14 to 2.40 Å and Si–Si from 3.14 to 2.62 Å. Its largest moments, in μB, are 0.30 on Si and 0.24 on Si."}}, {"method": "HSE06", "charge": -2, "stable_for_fermi_levels_eV": [5.92, 6.61], "net_spin_μB": 0, "structure": "A 2-fold site of O is empty. A 2-fold site of O is empty. The two empty sites are 3.36 Å apart. Of the host's other atoms, these have drawn together: Si–Si from 3.14 to 2.34 Å and Si–Si from 3.14 to 2.32 Å.", "energy_eV": {"HSE06": 1151.845}, "of_which_Kumagai_Oba_correction_eV": 1.157, "nearest_atoms": ["Si -1.15 0.79 -1.34", "Si 1.19 0.81 -1.45", "Si 1.17 -0.74 0.91", "Si -1.15 -0.65 0.85"]}, {"method": "HSE06", "charge": -3, "stable_for_fermi_levels_eV": null, "net_spin_μB": 1, "structure": "A 2-fold site of O is empty. A 2-fold site of O is empty. The two empty sites are 3.36 Å apart. Of the host's other atoms, these have drawn together: Si–Si from 3.14 to 2.20 Å and Si–Si from 3.14 to 2.31 Å. Its largest moments, in μB, are 0.34 on Si and 0.29 on Si.", "energy_eV": {"HSE06": 1159.082}, "of_which_Kumagai_Oba_correction_eV": 2.505}, {"method": "HSE06", "charge": -4, "stable_for_fermi_levels_eV": null, "net_spin_μB": 0, "structure": "A 2-fold site of O is empty. A 2-fold site of O is empty. The two empty sites are 3.36 Å apart. Of the host's other atoms, these have drawn together: Si–Si from 3.14 to 2.37 Å, Si–Si from 3.14 to 2.63 Å, Si–Si from 3.14 to 2.23 Å and Si–Si from 2.94 to 2.38 Å. Of the host's other atoms, these have drawn apart: N–Si from 1.72 to 2.83 Å.", "energy_eV": {"HSE06": 1166.425}, "of_which_Kumagai_Oba_correction_eV": 4.182}], "search": {"charges_tried": [-4, -3, -2, -1, 0, 1, 2, 3, 4], "r2SCAN_relaxations_in_the_small_cell": 401, "r2SCAN_relaxations_in_the_main_cell": 52, "HSE06_relaxations": 22}, "host_crystal": {"lattice": "relaxed in r²SCAN", "primitive_cell_Å": ["0.0000 0.0000 4.8561", "4.4422 2.7507 0.0000", "-4.4422 2.7507 0.0000"], "atoms_Å": ["Si -2.8714 3.5795 4.8557", "Si 2.8714 1.9219 2.4276", "Si 2.8714 3.5795 4.8557", "Si -2.8714 1.9219 2.4276", "O 0.0000 1.1598 0.2482", "O 0.0000 4.3416 2.6763", "N -2.5025 3.4336 3.1812", "N 2.5025 2.0679 0.7531", "N 2.5025 3.4336 3.1812", "N -2.5025 2.0679 0.7531"], "static_permittivity_in_r2SCAN_xx_yy_zz": [5.3, 6.1, 6.4], "supercells": {"small": {"atoms": 80, "nearest_image_Å": 10.4}, "main": {"atoms": 160, "nearest_image_Å": 13.5, "matrix": [[-2, 2, 1], [-2, -2, -1], [0, -2, 1]], "k_point": [0.23, 0.27, -0.25]}, "large": {"atoms": 320, "nearest_image_Å": 17.2}}}, "notes_on_the_results": {"notes_with_values_in_HSE06_unless_they_name_another_method": ["v_O–v_O(+4) has a charge correction of 3.6 eV, so its energy is less sure."]}, "run_times": ["search of many r²SCAN relaxations, four at a time, in the small cell, 12 runs (78 to 79 atoms): 537 to 1,036 s each on 16 vCPUs (AMD EPYC).", "r²SCAN relaxation, in the main cell, 53 runs: 28 to 233 s each on 8 vCPUs (AMD EPYC, Intel Xeon).", "HSE06 band edges, in the primitive cell (10 atoms): 25 s on 32 vCPUs (AMD EPYC).", "r²SCAN band edges, in the primitive cell, 2 runs (10 atoms): 5 to 22 s each on 32 vCPUs (AMD EPYC).", "HSE06 relaxation, in the main cell, 23 runs: 5 to 11 s each on one H100.", "r²SCAN relaxation, in the large cell, 6 runs: 4 to 8 s each on one H100.", "PBE0 relaxation, in the main cell, 6 runs: 5 to 7 s each on one H100.", "PBE0 band edges, in the primitive cell (10 atoms): 18 s on 32 vCPUs (AMD EPYC)."]}